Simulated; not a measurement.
{"formula": "NaNiAlF6", "space_group": "P4_2nm", "property": "band gap", "method": {"name": "HSE06, without phonons or spin–orbit coupling", "program": "dft", "known_error": "In our tests on 44 magnetic insulators of 3d metals, HSE06 missed the measured gap, mostly an edge of absorption, by 0.7 eV on average, and was usually too wide."}, "notes": ["Whether the gap is direct is judged in the zone of the magnetic cell, which is twice as large as the crystal's primitive cell and folds its bands.", "Excitations within a partly filled d shell can absorb light far below this gap.", "The remaining notes are on the crystal's structure and ground state.", "r²SCAN+U can choose the wrong magnetic order, or give one to a crystal that really has none."], "caution": "The crystal's structure or ground state is in some doubt; see the notes after the results.", "structure": {"cell": {"a": 4.691, "c": 9.097}, "sites": [["Na", "2a", 0, 0, 0], ["Ni", "2a", 0, 0, 0.3283], ["Al", "2a", 0, 0, 0.6657], ["F", "4c", 0.1763, 0.1763, 0.512], ["F", "4c", 0.1972, 0.1972, 0.8046], ["F", "4c", 0.2259, 0.2259, 0.1769]], "relaxed_in": "r²SCAN+U (U = 2.4 eV on Ni)", "starting_structure": "a calculated one from the Alexandria database"}, "values": {"band_gap_eV": 6.54, "gap_type": "direct", "least_direct_gap_eV": 6.54, "sizes_of_the_largest_moments_within_atomic_spheres_μB": {"Ni": 1.78}}, "ground_state": {"method": "r²SCAN+U", "program": "dft", "energy_above_hull_meV_per_atom": 27, "band_gap_eV": 5.4, "magnetic_order": "antiferromagnetic", "kind_of_order_is_decided_in_this_method": false}, "notes_on_the_results": {"notes": ["The remaining notes are on the crystal's structure and ground state.", "The magnetic order is undecided, since the lowest states are too close to rank with confidence.", "The gap depends on the order: in r²SCAN+U and on the same k-points, another state, with a net moment of 2.0 μB per formula unit, has a gap that is 0.12 eV narrower."]}, "run_times": {"this_property": ["HSE06 single point with band energies (36 atoms, 12 k-points, bands at 5 k-points, spin-polarised): 1.7 min on 16 vCPUs (Intel Xeon)."]}}